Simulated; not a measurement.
{"formula": "VGe2", "space_group": "P6_222", "property": "plasma frequency and Fermi velocity", "method": {"name": "r²SCAN", "program": "The DFT code and BoltzTraP2 26.3.1", "known_error": "In our tests on 28 metals, its plasma frequencies missed the measured ones by 13% in the median and were mostly too high, most of all in the magnets Fe and FeSn, at 1.7 and 2.6 times the measured."}, "notes": ["BoltzTraP2 interpolated the bands from 144 irreducible k-points. The sums over the Fermi surface are at 300 K, without spin–orbit coupling. The plasma frequency is Drude's, unscreened. All electrons are taken to have one mean free path λ, which isn't calculated. Correlations that make electrons heavier are left out.", "These are the figures of the magnetic order that is given, and can change much with that order."], "caution": "The crystal's structure or ground state is in some doubt; see the notes after the results.", "structure": {"cell": {"a": 4.775, "c": 6.582}, "sites": [["V", "3c", 0.5, 0, 0], ["Ge", "6i", 0.1662, 0.3324, 0]], "relaxed_in": "r²SCAN", "starting_structure": "a calculated one from the Materials Project"}, "values": {"plasma_frequency_eV": 2.77, "rms_fermi_velocity_1e5_m_per_s": 3.45, "resistivity_times_mean_free_path_1e-16_ohm_m2": 26.1, "lowest_plasma_frequency_eV": 2.64, "highest_plasma_frequency_eV": 3.03, "resistivity_times_mean_free_path_along_best_axis_1e-16_ohm_m2": 23.9, "resistivity_times_mean_free_path_along_worst_axis_1e-16_ohm_m2": 27.3, "spin_polarisation_of_current_percent": -46}, "ground_state": {"method": "r²SCAN", "program": "dft", "energy_above_hull_meV_per_atom": 95, "magnetic_order": "ferromagnetic"}, "notes_on_the_results": {"notes": ["The plasma frequency is 2.64 eV in the ab plane and 3.03 along c, with a root mean square of 2.77.", "The resistivity times λ is 27.3 × 10⁻¹⁶ Ω m² in the ab plane and 23.9 along c, with a harmonic mean of 26.1.", "The mean plasma frequency is 1.44 eV for the majority spin and 2.37 eV for the minority spin, which add in squares. In these sums the two spins have 0.24 and 0.12 states per eV and atom, with root-mean-square velocities of 2.21 and 5.07 × 10⁵ m/s. With one relaxation time, the current's spin polarisation is 46%, in favour of the minority spin.", "The remaining notes are on the crystal's structure and ground state.", "Learned potentials relaxed some other structures of this formula and put them higher, and DFT didn't calculate them, so one may still be lower.", "DFT often gives a metal weak moments that the real one lacks, so this one's may not be real."]}, "run_times": {"this_property": ["r²SCAN single point with band energies, 3 runs (9 atoms, 864 k-points, spin-polarised): from 20 s (bands at 56 k-points) to 77 s (bands at 144 k-points) on 16 vCPUs (AMD EPYC), summing to 2.1 min.", "BoltzTraP2, band interpolation and Boltzmann transport, 2 runs (9 atoms): 8 s (8 bands, 56 irreducible k-points) and 9 s (9 bands, 144 irreducible k-points) on 4 vCPUs (AMD EPYC).", "Together these used 35 vCPU-minutes."]}}